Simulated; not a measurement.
{"formula": "Hf2Co12P7", "space_group": "P-6", "property": "Bader charges", "method": {"name": "r²SCAN, with Bader's analysis of the density", "program": "our DFT code", "known_error": "In our tests on over 100 crystals, our DFT code's and VASP's mean charges of an element differed by 0.01 e in the median, and by about 0.3 e at most, in perchlorates, where our DFT code's match a calculation with all the electrons."}, "notes": ["Sites are numbered by element in the order of the structure's list, and are given only where an element's atoms differ by 0.05 e or more.", "A Bader charge is not an oxidation state: in a salt it's usually smaller, and in an alloy it also counts how the atoms share the space.", "Our own script averages the atoms' charges, and gives any maximum of the density on a bond between two like atoms of a non-metal or metalloid to those atoms.", "Electrons between the atoms, as in an electride, count as an atom's unless the density has a maximum there.", "The values leave out spin–orbit coupling.", "The remaining notes are on the crystal's structure and ground state.", "r²SCAN can give a metal moments that are too large, or that the real one lacks, and can choose the wrong order."], "values": {"mean_charges_e": {"Hf": 1.84, "Co": 0.1, "P": -0.69}, "charges_of_unlike_sites_e": {"Co1": -0.03, "Co2": 0.05, "Co3": -0.03, "Co4": 0.4, "P1": -0.44, "P2": -0.72, "P3": -0.75}, "mean_basin_volumes_Å3": {"Hf": 12.3, "Co": 10.0, "P": 13.3}}, "structure": {"cell": {"a": 8.827, "c": 3.527}, "sites": [["Hf", "1a", 0, 0, 0], ["Hf", "1d", "1/3", "2/3", 0.5], ["Co", "3j", 0.1039, 0.3968, 0], ["Co", "3j", 0.3915, 0.2137, 0], ["Co", "3k", 0.0508, 0.7712, 0.5], ["Co", "3k", 0.5338, 0.099, 0.5], ["P", "1e", "2/3", "1/3", 0], ["P", "3j", 0.0785, 0.6278, 0], ["P", "3k", 0.2576, 0.0421, 0.5]], "relaxed_in": "r²SCAN", "starting_structure": "a calculated one from the Materials Cloud three-dimensional crystals database, as copied in the data set Massive Atomic Diversity"}, "ground_state": {"method": "r²SCAN", "program": "our DFT code", "energy_above_hull_meV_per_atom": 0, "magnetic_order": "ferromagnetic"}, "run_times": {"this_property": ["Our DFT code, r²SCAN single point with Bader charges (21 atoms, 504 k-points, spin-polarised): 2.2 min on 16 vCPUs (AMD EPYC)."]}}